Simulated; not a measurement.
{"fragment": "SiH", "formula": "SiH", "covered_by": "Cl*, 6 in the cell, or 4.4 a nm²", "face": "Mo₃Si(110)", "about": "Part of a network of reactions for the thermal atomic layer deposition of Mo3Si on itself. The slab was cut from the crystal at rev-vdW-DF2's lattice (a = 4.891 Å), and is 6.7 Å thick, with its lowest 44% of atoms held and Si outermost. In rev-vdW-DF2 it had the lowest surface energy of 15 endings of 5 low-index faces that aren't polar, each in its smallest cell, at chemical potentials midway between those of the film's equilibria with its two neighbouring solids. In rev-vdW-DF2's tests of this slab with Cl, CO and an adatom, a finer k-mesh than the energies' moved an energy of adsorption by up to 0.008 eV (0.5%), a wider cell (where the site was the same) by 0.005 eV (0.3%), and more held layers by 0.05 eV (3.1%), where the percentages are of those energies' mean size.", "method": "Plane-wave PAW DFT in our DFT code. rev-vdW-DF2 made the structures and vibrations, from starts that learned potentials proposed, and r²SCAN+rVV10, optB88-vdW and RPBE are single points on those structures. optB88-vdW is close kin to rev-vdW-DF2, so their agreement shows little. RPBE has no dispersion, so it binds large fragments too weakly, to the slab and to each other. A star marks what is adsorbed. Energies are electronic, with no zero-point energy unless they say so. PET-MAD ran with D3 dispersion. The slab is Mo48Si24, with its lowest 32 atoms held, in a cell of 1.35 nm² by 22.5 Å, with a dipole correction. Its k-mesh is 2×2 shifted for structures and 3×3 shifted for energies, which are extrapolated from a Gaussian smearing of 0.2 eV. Each energy had a search for lower electronic states. rev-vdW-DF2's also tested for a magnet, and the other methods have spin only where it found one. In a bond or a structure the slab's atoms are marked (s) and the layer's (l), and z is from the slab's highest atom under the layer alone. Atoms count as bonded within 1.22 times the sum of their covalent radii plus 0.1 Å, and hollows of different stacking aren't told apart. Wavenumbers are with the slab held still, so by the reduced mass the stretch of a bond to one of its atoms is too low, by up to about half where that atom is much the lighter. The layer is held still too, so the stretch of a heavy atom's bond to one of its light atoms can be several times too low. The layer's copies are spectators, and whatever the equation names is added to them. Every structure has that same count, which stay whole on the slab but are arranged anew, and its energy is taken against the layer alone, as its own search arranged it, which needn't be the lowest way. What is added can squeeze the spectators into the rest of a small cell, which can cost more than on a wide face at this coverage. Only a metal atom that is added, bare or in a complex, may bond to spectators, and not if one of its ligands is their like. Any other bond to one counts as another species, and so as another step. Whether such a layer would form, or last at a process's temperature, isn't tested here.", "the_layer_alone_in_rev-vdW-DF2": {"copies_by_their_bonds": {"Cl to 1 Mo and 1 Si": 6}}, "known_errors": ["Against 9 binding energies of H, O and small molecules on Ru, Rh and Ir, derived from measurements, the mean absolute error was 0.33 eV (29% of the mean size) in rev-vdW-DF2, 0.49 (43%) in r²SCAN+rVV10, 0.33 (29%) in optB88-vdW and 0.29 (25%) in RPBE. In rev-vdW-DF2, all of them were too strong. RPBE's error is mostly that of NH₃ and two alkanes, which it binds too weakly or not at all. In rev-vdW-DF2, 7 differences between them of over 0.2 eV (0.61 on average) were 25% off, and 100% had the right sign. So rev-vdW-DF2 missed our pass mark (0.2 eV and 25%, with differences under 50% off and 85% right in sign). Trends between faces are barely tested. No measured case had a halogen, a precursor or a large ligand, or was on Mo or a compound.", "That check is of clean faces. Among spectators only two values were checked, water's binding among O on Ru and CO's barrier to burning among O on Rh (with 0.44 of a layer, against the measured 0.5), and the mean absolute error was 0.18 eV (20% of the mean size) in rev-vdW-DF2, 0.33 (37%) in r²SCAN+rVV10, 0.18 (21%) in optB88-vdW and 0.27 (30%) in RPBE. These are too few for a pass.", "A lower arrangement may exist. A fragment that is no step's reactant has seldom had such a start.", "Of 161 random states and tops on covered faces, a search twice as long from another seed found one lower by over 0.1 eV for 29 (18%), by 1.12 eV at most, and only a higher one for 25. It found one for 1 of the 2 that had none.", "In 14 random cases with no spin in the narrower cells, VASP's r²SCAN+rVV10 gave the saddles' heights over their two ends within 0.008 eV of this program's on average (1.0% of their mean size), and 0.04 eV at worst."], "search": "The learned potential PET-MAD relaxed 64 starts, and then 32 changes to the lowest. Some were set aside, as it bonded to a spectator (10 starts); it broke up (1 start); a spectator rose out of contact with the slab (1 start). Another learned potential relaxed the lowest again. DFT relaxed 5 of the proposed structures.", "reaction": "SiH4(g) → SiH* + 1.5 H2(g)", "its_energy_eV": {"covered": {"rev-vdW-DF2": -0.86, "r²SCAN+rVV10": -0.92, "optB88-vdW": -0.73, "RPBE": -0.48, "range": "0.44 eV, 59% of their mean size (0.19 eV without RPBE)", "signs": "agree"}}, "in_rev-vdW-DF2": {"bonded": "Si to 2 Mo and 2 Si", "bonds_to_the_slab_Å": {"Si1–Si(s)": [2.46, 2.47], "Si1–Mo(s)": [2.53, 2.53]}, "own_bonds_Å": {"Si1–H2": 1.5}, "bader_charge_e": -0.13, "bader_charges_e": {"Si1": 0.47, "H2": -0.6}, "work_function_eV": {"the_layer_alone": 5.11, "with_it": 4.99}, "wavenumbers_cm-1": "184 199 342 458 475 2121", "to_the_nearest_spectators_Å": ["Si1–Cl(l) 5.01", "Si1–Cl(l) 5.01", "Si1–Cl(l) 5.26"], "structure_Å": "Si1 0.00 0.00 1.33; H2 0.00 0.01 2.83; Mo(s) 0.42 -1.57 -0.60; Mo(s) -0.42 1.57 -0.60; Si(s) -1.96 -0.66 -0.01; Si(s) 1.96 0.66 -0.01; Cl(l) 4.81 -1.37 1.69; Cl(l) -4.80 1.37 1.69; Cl(l) -3.17 -4.18 1.71"}, "notes": ["So that value says nothing of the layer's effect, and isn't given."], "run_times": ["a search for a fragment's layers with the learned potential PET-MAD (92 atoms): 3,029 s on 16 vCPUs (AMD EPYC).", "anneals by molecular dynamics, and relaxations with a learned potential, and not DFT (78 atoms): 100 s on one shared H100.", "relaxations with a learned potential, and not DFT, 2 runs (78 to 80 atoms): 1 to 2 s each on one shared H100.", "rev-vdW-DF2 relaxation of a slab in our DFT code, 9 runs (78 to 80 atoms): 44 to 149 s each on 16 vCPUs (AMD EPYC, Intel Xeon).", "rev-vdW-DF2 single point on a slab in our DFT code, with a search for lower electronic states, 3 runs (78 to 80 atoms): 28 to 406 s each on 16 vCPUs (AMD EPYC, Intel Xeon).", "a search for a fragment's poses with the learned potential PET-MAD (74 atoms): 130 s on 16 vCPUs (AMD EPYC).", "a search for a fragment's poses among spectators with the learned potential PET-MAD (80 atoms): 223 s on 16 vCPUs (AMD EPYC).", "r²SCAN+rVV10 single point on a slab in our DFT code, with a search for lower electronic states, 2 runs (78 to 80 atoms): 134 to 268 s each on 16 vCPUs (AMD EPYC, Intel Xeon).", "optB88-vdW single point on a slab in our DFT code, with a search for lower electronic states, 2 runs (78 to 80 atoms): 61 to 223 s each on 16 vCPUs (AMD EPYC, Intel Xeon).", "RPBE single point on a slab in our DFT code, with a search for lower electronic states, 2 runs (78 to 80 atoms): 48 to 57 s each on 16 vCPUs (AMD EPYC, Intel Xeon).", "rev-vdW-DF2 force constants of an adsorbate by finite differences in our DFT code (80 atoms): 213 s on 16 vCPUs (AMD EPYC)."]}